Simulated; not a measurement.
{"step": "Hf(NH)Cl2* → Hf(HCl)NCl*", "face": "HfN(100)", "about": "Part of a network of reactions for the thermal atomic layer deposition of HfN on itself. The slab was cut from the crystal at rev-vdW-DF2's lattice (a = 4.529 Å), and is 6.9 Å thick, with its lowest 50% of atoms held and Hf and N outermost. In rev-vdW-DF2 it had the lowest surface energy of 6 endings with the film's own formula, of 6 low-index faces that aren't polar, each in its smallest cell. In rev-vdW-DF2's tests of this slab with Cl, CO and an adatom, a finer k-mesh than the energies' moved an energy of adsorption by up to 0.02 eV (1.1%), a wider cell (where the site was the same) by 0.01 eV (0.6%), and more held layers by 0.07 eV (3.0%), where the percentages are of those energies' mean size. Its low work function can bring the program's warning of density in the vacuum, but 7.5 Å more vacuum moved the energies of NH₃, NH₂ and Br by at most 0.001 eV (0.1% of their binding). Vibrations are taken on a rigid slab, so by the reduced mass the stretch of a bond to one of its N, other than H's, can be a quarter or more too low.", "method": "Plane-wave PAW DFT in our DFT code. rev-vdW-DF2 made the structures and vibrations, from starts that learned potentials proposed, and r²SCAN+rVV10, optB88-vdW and RPBE are single points on those structures. optB88-vdW is close kin to rev-vdW-DF2, so their agreement shows little, and RPBE has no dispersion, so it binds large fragments too weakly. A star marks what is adsorbed. Each fragment is alone in its cell on a clean face, where a film that grows is crowded and rough. Energies are electronic, with no zero-point energy unless they say so. The slab is Hf40N40, with its lowest 40 atoms held, in a cell of 1.03 nm² by 25 Å, with a dipole correction. Its k-mesh is 2×2 shifted for structures and 3×3 for energies, which are extrapolated from a Gaussian smearing of 0.2 eV. Each energy had a search for lower electronic states. rev-vdW-DF2's also tested for a magnet, and the other methods have spin only where it found one. Wavenumbers are with the slab held still, so by the reduced mass the stretch of a bond to one of its atoms is too low, by up to about half where that atom is much the lighter. Reactants and products are each at their lowest found, and apart, from runs that aren't among those timed here. Atoms count as bonded within 1.22 times the sum of their covalent radii plus 0.1 Å, and hollows of different stacking aren't told apart.", "search": "The learned potential PET-MAD began 36 scans and 80 guesses with the bonds half made, and refined the lowest. DFT tried 1 of the lowest paths, and a lower one may exist. Moves between sites and conformers are taken to be faster than the step. One calculator jumped between all these structures, which is the likely cause of any warning on its trajectory's energy.", "known_errors": ["Against 15 barriers of small molecules on Ru, Rh, Ir and NiAl, derived from measurements (three are those of functionals that match molecular beams, one of them RPBE), the mean absolute error was 0.41 eV (46% of the mean size) in rev-vdW-DF2, 0.50 (55%) in r²SCAN+rVV10, 0.35 (39%) in optB88-vdW and 0.16 (18%) in RPBE. On average rev-vdW-DF2 put the 7 from the gas 0.56 eV (77%) too low, the 5 splittings on the surface 0.29 eV (31%) too low and the 3 recombinations 0.28 eV (22%) too high. In rev-vdW-DF2, 29 differences between them of over 0.2 eV (0.87 on average) were 58% off, and 86% had the right sign. So rev-vdW-DF2 missed our pass mark (0.2 eV and 25%, with differences under 50% off and 85% right in sign). RPBE met it. Trends between faces are barely tested. No measured case had a halogen, a precursor or a large ligand, or was on Mo or a silicide.", "In all 26 whole reactions that were checked against tabulated enthalpies (of metal halides, carbonyls and RuO₄), all four methods put the way from the gaseous precursor to the film too far uphill, by a mean 1.6 to 1.9 eV a molecule (47% to 57% of the mean size). Their spread doesn't show this error, and how it's shared among the steps is unknown.", "A random 162 steps were searched again on PET-MAD alone, about three times as hard and from another seed. In rev-vdW-DF2 its top was over 0.1 eV lower (about 14% of a typical barrier) in 24, and that much higher in 11. Only 10 of the lower ones were converged saddles that lead to the products, and those were at most 0.5 eV lower.", "As a test of the program alone, VASP made r²SCAN+rVV10 single points on the same structures for 1099 steps of smaller fragments without spin. Its barriers differed from our DFT code's by a mean 0.004 eV (0.6% of their mean size), and by at most 0.03."], "outcome": "The top is a saddle that was converged on DFT's forces, with a negative curvature along its mode. DFT relaxations from its two sides gave the structures before and after it. Those could stop at 0.05 eV/Å, so either may be a shelf and no true minimum.", "top_above_the_reactants_eV": {"rev-vdW-DF2": 3.08, "r²SCAN+rVV10": 3.36, "optB88-vdW": 3.11, "RPBE": 2.84, "range": "0.52 eV, 17% of their mean size (0.28 eV without RPBE)"}, "reaction_energy_eV": {"rev-vdW-DF2": 2.92, "r²SCAN+rVV10": 3.14, "optB88-vdW": 2.91, "RPBE": 2.67, "range": "0.47 eV, 16% of their mean size (0.23 eV without RPBE)", "signs": "agree"}, "rates": {"about": "By transition-state theory, at kT/h over the highest in free energy of the top and the two sides, with no tunnelling, diffusion or count of equivalent paths. Where two fragments meet, a constant is per site, and is to be multiplied by both coverages. The adsorbate's atoms vibrate harmonically on a rigid slab, with imaginary modes and those under 50 cm⁻¹ raised to that, which understates the entropy of what is loosely bound.", "°C": [200, 300, 400], "forward": {"rev-vdW-DF2_zero_point_change_to_the_top_eV": -0.09, "rev-vdW-DF2_prefactor_over_the_top_at_300_°C_per_s": "3.8e+13", "log10_rate_constant_per_s": {"rev-vdW-DF2": [-18.3, -12.7, -8.7], "r²SCAN+rVV10": [-21.3, -15.2, -10.9], "optB88-vdW": [-18.6, -12.9, -8.9], "RPBE": [-15.8, -10.6, -7.0], "range": [5.5, 4.6, 3.9], "range_without_RPBE": [3.0, 2.5, 2.2]}}, "backward": {"rev-vdW-DF2_zero_point_change_to_the_top_eV": -0.02, "rev-vdW-DF2_prefactor_over_the_top_at_300_°C_per_s": "2.6e+12", "log10_rate_constant_per_s": {"rev-vdW-DF2": [10.9, 11.2, 11.4], "r²SCAN+rVV10": [10.3, 10.6, 10.9], "optB88-vdW": [10.5, 10.8, 11.1], "RPBE": [10.7, 11.1, 11.3], "range": [0.6, 0.6, 0.5], "range_without_RPBE": [0.6, 0.6, 0.5]}}}, "in_rev-vdW-DF2": {"apart": {"Hf(NH)Cl2*": "Hf to 4 Hf and 1 N; Cl to 1 Hf (×2); N to 1 Hf", "Hf(HCl)NCl*": "Hf to 4 Hf and 1 N; Cl to 1 Hf; N to 1 Hf"}, "along_the_path": {"before": {"eV_against_the_top_on_the_structures_mesh": -2.92, "parting_N4–H5_Å": 1.02, "forming_Cl2–H5_Å": 3.81, "bonded": "Hf to 4 Hf and 1 N; Cl to 1 Hf; N to 1 Hf"}, "top": {"eV_against_the_top_on_the_structures_mesh": 0.0, "parting_N4–H5_Å": 3.18, "forming_Cl2–H5_Å": 1.31, "bonded": "Hf to 4 Hf and 1 N; Cl to 1 Hf; N to 1 Hf"}, "after": {"eV_against_the_top_on_the_structures_mesh": -0.05, "parting_N4–H5_Å": 4.15, "forming_Cl2–H5_Å": 1.38, "bonded": "Hf to 4 Hf and 1 N; Cl to 1 Hf; N to 1 Hf"}}, "at_the_top": {"bonds_to_the_slab_Å": {"Hf1–N(s)": [2.15], "Hf1–Hf(s)": [2.99, 3.21, 3.25, 3.35], "Cl3–Hf(s)": [2.66], "N4–Hf(s)": [2.01]}, "own_bonds_Å": {"Hf1–Cl2": 2.73, "Hf1–Cl3": 2.53, "Hf1–N4": 1.87, "Cl2–H5": 1.31}, "bader_charge_e": -0.63, "bader_charges_e": {"Hf1": 1.54, "Cl2": -0.33, "Cl3": -0.73, "N4": -1.41, "H5": 0.3}, "work_function_eV": {"clean": 2.87, "with_it": 2.92}, "d_band_centre_of_the_bonded_atoms_when_clean_eV": 1.44, "largest_move_of_a_slab_atom_Å": 0.32, "wavenumbers_cm-1": "113i 24 64 64 80 115 129 169 174 207 246 347 582 753 2568", "structure_Å": "Hf1 0.00 0.00 2.18; Cl2 -0.60 0.67 4.76; Cl3 2.36 -0.82 2.59; N4 -0.95 -1.62 2.15; H5 -0.71 -0.57 5.15; Hf(s) 1.09 2.22 -0.08; Hf(s) 2.17 -0.91 -0.06; Hf(s) -1.99 1.19 -0.03; Hf(s) -1.00 -1.98 0.17; N(s) 0.09 0.08 0.03"}}, "run_times": ["a search for a fragment's poses with the learned potential PET-MAD (85 atoms): 356 s on 16 vCPUs (AMD EPYC).", "a search for a step's saddles with the learned potential PET-MAD (85 atoms): 591 s on 16 vCPUs (AMD EPYC).", "rev-vdW-DF2 search for a saddle and its ends in our DFT code, with the learned potential PET-MAD choosing the steps (85 atoms): 4,465 s on 16 vCPUs (Intel Xeon).", "rev-vdW-DF2 relaxation of a slab in our DFT code (80 atoms): 41 s on 16 vCPUs (AMD EPYC).", "rev-vdW-DF2 single point on a slab in our DFT code, with a search for lower electronic states, 3 runs (80 to 85 atoms): 50 to 841 s each on 16 vCPUs (AMD EPYC, Intel Xeon).", "r²SCAN+rVV10 single point on a slab in our DFT code, with a search for lower electronic states, 2 runs (80 to 85 atoms): 185 to 230 s each on 16 vCPUs (AMD EPYC).", "optB88-vdW single point on a slab in our DFT code, with a search for lower electronic states, 2 runs (80 to 85 atoms): 68 to 102 s each on 16 vCPUs (AMD EPYC).", "RPBE single point on a slab in our DFT code, with a search for lower electronic states, 2 runs (80 to 85 atoms): 60 to 106 s each on 16 vCPUs (AMD EPYC, Intel Xeon).", "rev-vdW-DF2 force constants of an adsorbate by finite differences in our DFT code (85 atoms): 572 s on 16 vCPUs (AMD EPYC)."]}